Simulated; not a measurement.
{"formula": "AcAgCl4", "space_group": "C2/m", "property": "electric field gradients and quadrupole couplings", "method": {"name": "r²SCAN+rVV10", "program": "dft", "known_error": "In our tests on 74 crystals, 83 quadrupole couplings of various elements lay typically 10% from the measured ones, and within 25% four times in five, though small ones can be far off."}, "notes": ["The gradients are for atoms at rest. Vzz is the tensor's principal value of largest size. A coupling is the size of eQVzz/h, for the isotope's tabulated quadrupole moment Q (Stone, IAEA, INDC(NDS)-0833, 2021).", "We haven't compared a gradient at Ac with measurement, so the known error doesn't cover it.", "The values leave out spin–orbit coupling.", "The remaining notes are on the crystal's structure and ground state.", "r²SCAN+rVV10 puts Cu's and Ag's filled d levels too high, so such a compound's gap is typically 1 to 2 eV too narrow, and can close."], "values": {"sites": {"Ag": {"Vzz_1e21_V_per_m2": 9.79, "asymmetry": 0.18}, "Ac": {"Vzz_1e21_V_per_m2": 2.8, "asymmetry": 0.04}, "Cl": {"Vzz_1e21_V_per_m2": -3.57, "asymmetry": 0.5, "Vzz_axis": "at 75° to its shortest bond (to Ag)", "isotope": "35Cl", "quadrupole_coupling_size_MHz": 7.06, "highest_NQR_line_MHz": 3.67}}}, "structure": {"cell": {"a": 6.978, "b": 6.951, "c": 6.838, "beta": 99.74}, "sites": [["Ag", "2a", 0, 0, 0], ["Ac", "2d", 0, 0.5, 0.5], ["Cl", "8j", 0.2088, 0.2521, 0.2463]], "relaxed_in": "r²SCAN+rVV10", "starting_structure": "a calculated one from the Alexandria database"}, "ground_state": {"method": "r²SCAN+rVV10", "program": "dft", "energy_above_hull_meV_per_atom": 89, "magnetic_order": "none"}, "notes_on_the_results": {"notes": ["By Löwdin's projections, Cl's p orbital along the axis of Vzz holds 1.86 electrons, and the two across it 1.79 each on average. These counts move charge from anions to cations, so they compare only between sites with like neighbours, and to about 0.03 electron. In our tests an imbalance of under 0.2 electron followed the gradient poorly."]}, "run_times": {"this_property": ["r²SCAN+rVV10 single point with electric field gradients (6 atoms, 252 k-points): 11 s on 4 vCPUs (AMD EPYC).", "r²SCAN+rVV10 single point (6 atoms, 252 k-points): 13 s on 4 vCPUs (AMD EPYC).", "Together these used 96 vCPU-seconds."]}}